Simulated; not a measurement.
{"formula": "C5H12N2S", "space_group": "C2/c", "property": "band gap", "method": {"name": "HSE06, without phonons or spin–orbit coupling, but for the values that name the coupling", "program": "dft", "known_error": "In our tests on crystals of molecules or rare-gas atoms, HSE06's gap was 2 to 4.6 eV narrower than our G₀W₀'s and 3.8 narrower than one measured band gap, though 0.3 above one edge of absorption."}, "notes": ["HSE06's band edges were sought on its k-mesh, at points where the ground state's bands lie at or near their edges, and where its own levels pointed to a narrower gap. So a place that symmetry doesn't fix is usually taken from those bands, and is only rough.", "Coordinates of k are in the reciprocal axes of the conventional cell."], "values": {"band_gap_eV": 4.23, "gap_type": "indirect", "valence_top_at": "Γ", "conduction_bottom_at": "near k = (0.46, 0, −0.34)", "least_direct_gap_eV": 4.36, "least_direct_gap_at": "near k = (0.33, 0, −0.33)", "band_gap_with_spin_orbit_eV": 4.23}, "structure": {"cell": {"a": 5.273, "b": 11.979, "c": 10.82, "beta": 95.93}, "sites": [["C", "4e", 0, 0.036, 0.25], ["C", "8f", 0.0133, 0.2005, 0.114], ["C", "8f", 0.1901, 0.4533, 0.9037], ["H", "8f", 0.026, 0.1886, 0.4866], ["H", "8f", 0.049, 0.3892, 0.9189], ["H", "8f", 0.0971, 0.477, 0.3531], ["H", "8f", 0.1468, 0.2699, 0.1319], ["H", "8f", 0.1628, 0.2211, 0.347], ["H", "8f", 0.2247, 0.0179, 0.0052], ["N", "8f", 0.1199, 0.0963, 0.1671], ["S", "4e", 0, 0.8947, 0.25]], "relaxed_in": "r²SCAN+rVV10", "starting_structure": "a measured one from the Crystallography Open Database"}, "ground_state": {"method": "r²SCAN+rVV10", "program": "dft", "energy_above_hull_meV_per_atom": 147, "band_gap_eV": 3.37, "magnetic_order": "none"}, "notes_on_the_results": {"notes": ["Spin–orbit coupling doesn't change the gap in r²SCAN on this structure, and so is taken not to change HSE06's.", "The remaining notes are on the crystal's structure and ground state.", "Another structure of this formula, in space group P2_1/c, made of separate C₅H₁₂N₂S molecules whose atoms are bonded differently, lies 54 meV per atom below the crystal."]}, "run_times": {"this_property": ["HSE06 single point with band energies (40 atoms, 24 k-points, bands at 5 k-points): 17 s on 16 vCPUs (AMD EPYC).", "r²SCAN single point (40 atoms, 30 k-points): 10 s on 4 vCPUs (Intel Xeon).", "r²SCAN single point (40 atoms, 147 k-points): 7 s on 16 vCPUs (AMD EPYC).", "r²SCAN single point with band energies, 3 runs (40 atoms, 30 k-points): from 4 s (bands at 15 k-points) to 8 s (bands at 66 k-points) on 16 vCPUs (AMD EPYC), summing to 19 s.", "r²SCAN+SOC single point with band energies (40 atoms, 30 k-points, with a search for the band edges over many further k-points): 13 s on 16 vCPUs (AMD EPYC).", "Together these used 16 vCPU-minutes.", "Of these, the runs added for a study of the band edges with spin–orbit coupling (methods run: r²SCAN, r²SCAN+SOC) used 11 vCPU-minutes.", "A calculation may also rest on runs that weren't added for it."]}}